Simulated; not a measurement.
{"formula": "Hf6In2N", "space_group": "P-3m1", "property": "relaxed structure and formation energy", "method": {"name": "r²SCAN", "program": "dft", "known_error": "On alloys and other crystals with few anions or none in our tests, it missed measured formation enthalpies by 0.05 eV per atom and volumes by 1.5% on average. Its competing phases and elements may have used one too. Put on one zero, their energies agreed within 0.13 meV per atom in nine of ten, but about one magnetic run in fifty ended in another state."}, "notes": ["A learned potential took the relaxation's first steps, and DFT finished it. No distortion of lower symmetry was looked for, except any that an order of spins or orbitals brings, so the crystal may be unstable against one.", "The values with spin–orbit coupling rest on a further run, with no atom moved and the spins started along c. All the others leave it out.", "The hull is built from a list of measured and predicted phases of these elements, in the same method. Most of those were relaxed by a learned potential and then loosely by DFT, which in a few left the potential's cell as it was.", "In our tests the cohesive energies of 22 transition metals missed by 0.4 eV per atom on average, and a compound carries its elements' errors in proportion.", "The states at the Fermi level are averaged over about 0.1 eV.", "The formation energy is relative to hcp Hf, tetragonal In and N₂ molecules.", "Our list of phases has no other structure of this formula, so none was compared."], "caution": "Some of these results are doubtful; see the notes after them.", "values": {"formation_energy_eV_per_atom": -0.579, "energy_above_hull_meV_per_atom": 37, "cohesive_energy_eV_per_atom": 5.89, "band_gap_eV": 0.0, "states_at_fermi_level_per_eV_per_atom": 0.62, "unenhanced_sommerfeld_coefficient_mJ_per_K2_per_mol_of_atoms": 1.47, "density_g_per_cm3": 12.43, "volume_Å3_per_atom": 19.51, "magnetic_order": "ferromagnetic", "kind_of_order_is_decided_in_this_method": false, "net_moment_μB_per_formula_unit": 1.26, "formation_energy_with_spin_orbit_eV_per_atom": -0.581, "band_gap_with_spin_orbit_eV": 0.0, "states_at_fermi_level_with_spin_orbit_per_eV_per_atom": 0.64, "dimensions_of_bonding": 3, "is_polar": false, "nearest_neighbours_Å": {"Hf–N": 2.24, "Hf–In": 3.14}, "neighbours": {"Hf": "1 N at 2.24 Å, 8 Hf at 3.09 to 3.19 Å and 4 In (3 at 3.14 and 1 at 3.15 Å)", "In": "12 Hf (9 at 3.14 and 3 at 3.15 Å) [anticuboctahedron]", "N": "6 Hf at 2.24 Å [NHf₆ octahedron]"}, "lowest_mixture_of_other_formulas": [{"formula": "Hf3InN", "space_group": "Cmcm", "share_of_atoms": 0.556, "formation_energy_eV_per_atom": -0.962, "structure_is_by_analogy": true}, {"formula": "Hf3In", "space_group": "I4/mmm", "share_of_atoms": 0.444, "formation_energy_eV_per_atom": -0.185, "structure_is_by_analogy": true}], "energy_above_that_mixture_meV_per_atom": 37}, "structure": {"cell": {"a": 6.286, "c": 5.132}, "sites": [["Hf", "6i", 0.1663, 0.8337, 0.2559], ["In", "2d", "1/3", "2/3", 0.7551], ["N", "1a", 0, 0, 0]], "relaxed_in": "r²SCAN", "before_relaxation": {"source": "a calculated one from the Alexandria database", "space_group": "P-3m1", "cell": {"a": 6.313, "c": 5.154}, "sites": [["Hf", "6i", 0.1659, 0.8341, 0.2551], ["In", "2d", "1/3", "2/3", 0.7543], ["N", "1a", 0, 0, 0]]}}, "notes_on_the_results": {"notes": ["The magnetic order is undecided, since the lowest states are too close to rank with confidence. DFT often gives a metal weak moments that the real one lacks, so this one's may not be real."]}, "run_times": {"relaxation_and_ground_state": ["The learned potential PET-MAD, first guess at the structure, which DFT may not use (9 atoms): 14 s on 4 vCPUs (AMD EPYC).", "r²SCAN single point, 7 runs (9 atoms): from 14 s (243 k-points, light settings) to 96 s (243 k-points, spin-polarised, light settings) on 4 vCPUs (AMD EPYC), summing to 3.7 min.", "r²SCAN single point, 5 runs (spin-polarised): from 12 s (18 atoms, 144 k-points, light settings) to 35 s (9 atoms, 243 k-points, light settings) on 16 vCPUs (AMD EPYC), summing to 91 s.", "r²SCAN relaxation (9 atoms, 243 k-points, spin-polarised, 5 steps): 17 s on 16 vCPUs (AMD EPYC).", "r²SCAN single point with band energies (9 atoms, 576 k-points, bands at 165 k-points, spin-polarised): 26 s on 16 vCPUs (AMD EPYC).", "r²SCAN single point with density of states (9 atoms, 150 k-points, 1,200-point k-mesh for the density of states, spin-polarised): 15 s on 16 vCPUs (AMD EPYC).", "r²SCAN+SOC single point with density of states (9 atoms, 150 k-points, 1,200-point k-mesh for the density of states): 3.0 min on 16 vCPUs (AMD EPYC).", "Together these used 1.7 vCPU-hours."]}}